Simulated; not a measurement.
{"material": "amorphous Hf₀.₇In₀.₃O₁.₈₅ on GaN", "family": "amorphous insulators on GaN and silicon carbide", "design": {"channel": "GaN", "host": "Hf", "guest": "In", "share": 0.3, "nitrogen": 0}, "what": "one periodic stack of partly crystallised Hf₀.₇In₀.₃O₁.₈₅ and GaN(0001), with two interfaces", "formula": "Ga120Hf28In12H18N120O83", "method": "Quenched from the melt with the learned potential PET-MAD, and partly relaxed in r²SCAN with the channel's inner planes held. The barriers use this stack's line-up, HSE06 edges for the channel, and dielectric-dependent PBE0 edges for the vibrating glass. The channel is two mirrored halves, whose backs are capped with hydrogen and face each other across a gap.", "check_against_measurements": {"summary": "Barriers for holes were compared with 18 photoemission values from three groups, mostly of simple oxides on GaN. A change of insulator within one group's values was 0.63 eV off, against 1.03 eV for predicting no change, but among the metal oxides alone it was hardly better than predicting no change. Barriers for electrons failed the same check (1.6 eV off, no better than no change), and oxynitrides, the interface's own dipole and the other properties are unchecked.", "properties": {"barrier for holes": {"bar": "missed, with an error in a change of 0.63 eV, where 0.5 was allowed and predicting no change gives 1.03", "least_change_taken_as_resolved": "0.65 eV"}}, "failed": {"barrier for electrons": "an error in a change of 1.63 eV, against a bar of 0.50 and 1.60 for predicting no change"}}, "known_limit": "Against 12 measured cases on GaN and SiC, ten of this method's conduction edges were within about 0.8 eV, as often high as low. MgO's was about 3 eV too low, and that of an oxide of Al and Ti 1.5 eV too high. So a change in the barrier for electrons between insulators was no better than predicting none.", "caveats": ["By our own rule, a cell is partly crystallised if its cations' strongest Bragg peak is over half a perfect crystal's. Glassy ones have 0.15 to 0.4 of it, and some lie between.", "The hybrid's gaps of these glasses can miss those of real films by about 2 eV either way. Silica's is 9.9 eV against a measured 8.9 (Afanas'ev and Stesmans, 2000), and MgO's barriers on GaN are 2.3 eV for holes and 0.1 for electrons, against a measured 1.2 and 2.8 (Supardan and colleagues, 2019)."], "against_photoemission": "This very pair wasn't compared. In the check's HfO₂ on GaN, the barrier for holes is 0.31 eV above the median of 2 series of measurements (whose values span 1.3 eV). This design may miss by another amount.", "quench_ps": 13.8, "partly_crystallised": true, "strongest_bragg_peak_of_the_cations": 0.502, "barriers_ev": {"electrons": 0.275, "holes": 1.449}, "r2scan_gap_at_one_k_point_ev": 2.23, "largest_force_left_ev_angstrom": 0.107, "structure_from_learned_potential": {"lattice_angstrom": [[9.567, 5.524, 0.0], [-9.567, 5.524, 0.0], [0.0, 0.0, 46.979]], "sites_fractional": [["Ga", 0.9975, 0.5014, 0.5987], ["Ga", 0.1677, 0.8312, 0.5981], ["Ga", 0.0018, 0.9989, 0.5973], ["Ga", 0.1696, 0.3362, 0.5968], ["Ga", 0.3384, 0.6653, 0.5981], ["Ga", 0.3344, 0.1654, 0.5958], ["Ga", 0.5023, 0.5006, 0.5969], ["Ga", 0.6674, 0.8328, 0.5952], ["Ga", 0.5008, 0.9999, 0.596], ["Ga", 0.6659, 0.3321, 0.5971], ["Ga", 0.8335, 0.6655, 0.5978], ["Ga", 0.8411, 0.1734, 0.5968], ["N", 0.1681, 0.6646, 0.5848], ["N", 0.3324, 0.9972, 0.5832], ["N", 0.1672, 0.1673, 0.5835], ["N", 0.3355, 0.4995, 0.5832], ["N", 0.501, 0.8342, 0.5827], ["N", 0.5006, 0.3331, 0.5833], ["N", 0.6703, 0.6673, 0.583], ["N", 0.837, 0.0026, 0.5838], ["N", 0.6696, 0.1672, 0.5837], ["N", 0.8319, 0.499, 0.5837], ["N", 0.0013, 0.8317, 0.5842], ["N", 0.0047, 0.3394, 0.5834], ["Ga", 0.1668, 0.666, 0.5428], ["Ga", 0.3328, 0.9991, 0.5418], ["Ga", 0.1665, 0.1669, 0.542], ["Ga", 0.3337, 0.5002, 0.542], ["Ga", 0.4996, 0.8331, 0.5417], ["Ga", 0.5004, 0.3337, 0.5419], ["Ga", 0.6675, 0.6665, 0.5418], ["Ga", 0.8341, 0.0006, 0.5421], ["Ga", 0.6672, 0.1669, 0.5421], ["Ga", 0.8334, 0.5, 0.5422], ["Ga", 0.0001, 0.8328, 0.5424], ["Ga", 0.0008, 0.3347, 0.5421], ["N", 0.0, 0.5, 0.5283], ["N", 0.1667, 0.8333, 0.5283], ["N", 0.0, 0.0, 0.5283], ["N", 0.1667, 0.3333, 0.5283], ["N", 0.3333, 0.6667, 0.5283], ["N", 0.3333, 0.1667, 0.5283], ["N", 0.5, 0.5, 0.5283], ["N", 0.6667, 0.8333, 0.5283], ["N", 0.5, 0.0, 0.5283], ["N", 0.6667, 0.3333, 0.5283], ["N", 0.8333, 0.6667, 0.5283], ["N", 0.8333, 0.1667, 0.5283], ["Ga", 0.0, 0.5, 0.4867], ["Ga", 0.1667, 0.8333, 0.4867], ["Ga", 0.0, 0.0, 0.4867], ["Ga", 0.1667, 0.3333, 0.4867], ["Ga", 0.3333, 0.6667, 0.4867], ["Ga", 0.3333, 0.1667, 0.4867], ["Ga", 0.5, 0.5, 0.4867], ["Ga", 0.6667, 0.8333, 0.4867], ["Ga", 0.5, 0.0, 0.4867], ["Ga", 0.6667, 0.3333, 0.4867], ["Ga", 0.8333, 0.6667, 0.4867], ["Ga", 0.8333, 0.1667, 0.4867], ["N", 0.1667, 0.6667, 0.473], ["N", 0.3333, 1.0, 0.473], ["N", 0.1667, 0.1667, 0.473], ["N", 0.3333, 0.5, 0.473], ["N", 0.5, 0.8333, 0.473], ["N", 0.5, 0.3333, 0.473], ["N", 0.6667, 0.6667, 0.473], ["N", 0.8333, 1.0, 0.473], ["N", 0.6667, 0.1667, 0.473], ["N", 0.8333, 0.5, 0.473], ["N", 0.0, 0.8333, 0.473], ["N", 1.0, 0.3333, 0.473], ["Ga", 0.1667, 0.6667, 0.4314], ["Ga", 0.3333, 1.0, 0.4314], ["Ga", 0.1667, 0.1667, 0.4314], ["Ga", 0.3333, 0.5, 0.4314], ["Ga", 0.5, 0.8333, 0.4314], ["Ga", 0.5, 0.3333, 0.4314], ["Ga", 0.6667, 0.6667, 0.4314], ["Ga", 0.8333, 1.0, 0.4314], ["Ga", 0.6667, 0.1667, 0.4314], ["Ga", 0.8333, 0.5, 0.4314], ["Ga", 0.0, 0.8333, 0.4314], ["Ga", 1.0, 0.3333, 0.4314], ["N", 0.0, 0.5, 0.4178], ["N", 0.1667, 0.8333, 0.4178], ["N", 0.0, 0.0, 0.4178], ["N", 0.1667, 0.3333, 0.4178], ["N", 0.3333, 0.6667, 0.4178], ["N", 0.3333, 0.1667, 0.4178], ["N", 0.5, 0.5, 0.4178], ["N", 0.6667, 0.8333, 0.4178], ["N", 0.5, 0.0, 0.4178], ["N", 0.6667, 0.3333, 0.4178], ["N", 0.8333, 0.6667, 0.4178], ["N", 0.8333, 0.1667, 0.4178], ["Ga", 0.0, 0.5, 0.3761], ["Ga", 0.1667, 0.8333, 0.3761], ["Ga", 0.0, 0.0, 0.3761], ["Ga", 0.1667, 0.3333, 0.3761], ["Ga", 0.3333, 0.6667, 0.3761], ["Ga", 0.3333, 0.1667, 0.3761], ["Ga", 0.5, 0.5, 0.3761], ["Ga", 0.6667, 0.8333, 0.3761], ["Ga", 0.5, 0.0, 0.3761], ["Ga", 0.6667, 0.3333, 0.3761], ["Ga", 0.8333, 0.6667, 0.3761], ["Ga", 0.8333, 0.1667, 0.3761], ["N", 0.1667, 0.6667, 0.3625], ["N", 0.3333, 1.0, 0.3625], ["N", 0.1667, 0.1667, 0.3625], ["N", 0.3333, 0.5, 0.3625], ["N", 0.5, 0.8333, 0.3625], ["N", 0.5, 0.3333, 0.3625], ["N", 0.6667, 0.6667, 0.3625], ["N", 0.8333, 1.0, 0.3625], ["N", 0.6667, 0.1667, 0.3625], ["N", 0.8333, 0.5, 0.3625], ["N", 0.0, 0.8333, 0.3625], ["N", 1.0, 0.3333, 0.3625], ["H", 0.3333, 1.0, 0.3408], ["H", 0.1667, 0.1667, 0.3408], ["H", 0.3333, 0.5, 0.3408], ["H", 0.5, 0.8333, 0.3408], ["H", 0.6667, 0.6667, 0.3408], ["H", 0.6667, 0.1667, 0.3408], ["H", 0.8333, 0.5, 0.3408], ["H", 0.0, 0.8333, 0.3408], ["H", 1.0, 0.3333, 0.3408], ["Ga", 0.9995, 0.4977, 0.9994], ["Ga", 0.1698, 0.833, 0.002], ["Ga", 0.0001, 0.9926, 0.9985], ["Ga", 0.1695, 0.3297, 0.0026], ["Ga", 0.3341, 0.6634, 0.9992], ["Ga", 0.3356, 0.1694, 0.9999], ["Ga", 0.5037, 0.4997, 0.9992], ["Ga", 0.6682, 0.8316, 0.9977], ["Ga", 0.5009, 0.9979, 0.0002], ["Ga", 0.6678, 0.3295, 0.0012], ["Ga", 0.8353, 0.661, 0.999], ["Ga", 0.8375, 0.1623, 0.9995], ["N", 0.1658, 0.6624, 0.0135], ["N", 0.3361, 0.0024, 0.014], ["N", 0.1644, 0.1592, 0.0136], ["N", 0.3363, 0.4995, 0.0139], ["N", 0.5017, 0.8309, 0.013], ["N", 0.5032, 0.3337, 0.0142], ["N", 0.671, 0.6667, 0.0123], ["N", 0.8361, 0.9964, 0.0132], ["N", 0.6704, 0.1624, 0.0132], ["N", 0.8343, 0.4964, 0.0139], ["N", 0.9995, 0.8285, 0.0136], ["N", 0.001, 0.3321, 0.0134], ["Ga", 0.1665, 0.6655, 0.0551], ["Ga", 0.3341, 0.001, 0.0554], ["Ga", 0.166, 0.1646, 0.0552], ["Ga", 0.3345, 0.5008, 0.0552], ["Ga", 0.5007, 0.8329, 0.0546], ["Ga", 0.5004, 0.3338, 0.0553], ["Ga", 0.6675, 0.6671, 0.0543], ["Ga", 0.8337, 0.9992, 0.0546], ["Ga", 0.6674, 0.1659, 0.055], ["Ga", 0.8338, 0.5001, 0.0552], ["Ga", 0.9994, 0.8328, 0.0551], ["Ga", 0.9996, 0.3333, 0.0551], ["N", 0.0, 0.5, 0.0689], ["N", 0.1667, 0.8333, 0.0689], ["N", 0.0, 0.0, 0.0689], ["N", 0.1667, 0.3333, 0.0689], ["N", 0.3333, 0.6667, 0.0689], ["N", 0.3333, 0.1667, 0.0689], ["N", 0.5, 0.5, 0.0689], ["N", 0.6667, 0.8333, 0.0689], ["N", 0.5, 0.0, 0.0689], ["N", 0.6667, 0.3333, 0.0689], ["N", 0.8333, 0.6667, 0.0689], ["N", 0.8333, 0.1667, 0.0689], ["Ga", 0.0, 0.5, 0.1106], ["Ga", 0.1667, 0.8333, 0.1106], ["Ga", 0.0, 0.0, 0.1106], ["Ga", 0.1667, 0.3333, 0.1106], ["Ga", 0.3333, 0.6667, 0.1106], ["Ga", 0.3333, 0.1667, 0.1106], ["Ga", 0.5, 0.5, 0.1106], ["Ga", 0.6667, 0.8333, 0.1106], ["Ga", 0.5, 0.0, 0.1106], ["Ga", 0.6667, 0.3333, 0.1106], ["Ga", 0.8333, 0.6667, 0.1106], ["Ga", 0.8333, 0.1667, 0.1106], ["N", 0.1667, 0.6667, 0.1242], ["N", 0.3333, 1.0, 0.1242], ["N", 0.1667, 0.1667, 0.1242], ["N", 0.3333, 0.5, 0.1242], ["N", 0.5, 0.8333, 0.1242], ["N", 0.5, 0.3333, 0.1242], ["N", 0.6667, 0.6667, 0.1242], ["N", 0.8333, 1.0, 0.1242], ["N", 0.6667, 0.1667, 0.1242], ["N", 0.8333, 0.5, 0.1242], ["N", 0.0, 0.8333, 0.1242], ["N", 1.0, 0.3333, 0.1242], ["Ga", 0.1667, 0.6667, 0.1659], ["Ga", 0.3333, 1.0, 0.1659], ["Ga", 0.1667, 0.1667, 0.1659], ["Ga", 0.3333, 0.5, 0.1659], ["Ga", 0.5, 0.8333, 0.1659], ["Ga", 0.5, 0.3333, 0.1659], ["Ga", 0.6667, 0.6667, 0.1659], ["Ga", 0.8333, 1.0, 0.1659], ["Ga", 0.6667, 0.1667, 0.1659], ["Ga", 0.8333, 0.5, 0.1659], ["Ga", 0.0, 0.8333, 0.1659], ["Ga", 1.0, 0.3333, 0.1659], ["N", 0.0, 0.5, 0.1795], ["N", 0.1667, 0.8333, 0.1795], ["N", 0.0, 0.0, 0.1795], ["N", 0.1667, 0.3333, 0.1795], ["N", 0.3333, 0.6667, 0.1795], ["N", 0.3333, 0.1667, 0.1795], ["N", 0.5, 0.5, 0.1795], ["N", 0.6667, 0.8333, 0.1795], ["N", 0.5, 0.0, 0.1795], ["N", 0.6667, 0.3333, 0.1795], ["N", 0.8333, 0.6667, 0.1795], ["N", 0.8333, 0.1667, 0.1795], ["Ga", 0.0, 0.5, 0.2211], ["Ga", 0.1667, 0.8333, 0.2211], ["Ga", 0.0, 0.0, 0.2211], ["Ga", 0.1667, 0.3333, 0.2211], ["Ga", 0.3333, 0.6667, 0.2211], ["Ga", 0.3333, 0.1667, 0.2211], ["Ga", 0.5, 0.5, 0.2211], ["Ga", 0.6667, 0.8333, 0.2211], ["Ga", 0.5, 0.0, 0.2211], ["Ga", 0.6667, 0.3333, 0.2211], ["Ga", 0.8333, 0.6667, 0.2211], ["Ga", 0.8333, 0.1667, 0.2211], ["N", 0.1667, 0.6667, 0.2348], ["N", 0.3333, 1.0, 0.2348], ["N", 0.1667, 0.1667, 0.2348], ["N", 0.3333, 0.5, 0.2348], ["N", 0.5, 0.8333, 0.2348], ["N", 0.5, 0.3333, 0.2348], ["N", 0.6667, 0.6667, 0.2348], ["N", 0.8333, 1.0, 0.2348], ["N", 0.6667, 0.1667, 0.2348], ["N", 0.8333, 0.5, 0.2348], ["N", 0.0, 0.8333, 0.2348], ["N", 1.0, 0.3333, 0.2348], ["H", 0.3333, 1.0, 0.2565], ["H", 0.1667, 0.1667, 0.2565], ["H", 0.3333, 0.5, 0.2565], ["H", 0.5, 0.8333, 0.2565], ["H", 0.6667, 0.6667, 0.2565], ["H", 0.6667, 0.1667, 0.2565], ["H", 0.8333, 0.5, 0.2565], ["H", 0.0, 0.8333, 0.2565], ["H", 1.0, 0.3333, 0.2565], ["O", 0.67, 0.5765, 0.6852], ["In", 0.7133, 0.0185, 0.6554], ["O", 0.7066, 0.5336, 0.8601], ["O", 0.0022, 0.1529, 0.857], ["O", 0.4528, 0.1223, 0.7883], ["O", 0.8815, 0.8358, 0.7308], ["O", 0.1165, 0.8676, 0.8607], ["O", 0.9488, 0.6941, 0.7633], ["O", 0.0262, 0.9976, 0.6367], ["O", 0.6215, 0.3499, 0.9102], ["O", 0.196, 0.4594, 0.7931], ["O", 0.689, 0.8598, 0.9593], ["O", 0.6787, 0.493, 0.8011], ["Hf", 0.509, 0.3584, 0.878], ["O", 0.348, 0.2068, 0.9613], ["In", 0.874, 0.0099, 0.8233], ["O", 0.3805, 0.9971, 0.8396], ["In", 0.0077, 0.8192, 0.6621], ["Hf", 0.5804, 0.3333, 0.7722], ["O", 0.9289, 0.6466, 0.6929], ["O", 0.1755, 0.3263, 0.9633], ["O", 0.9692, 0.9072, 0.9022], ["O", 0.3105, 0.2257, 0.8555], ["O", 0.8645, 0.1906, 0.6359], ["Hf", 0.0268, 0.372, 0.6642], ["Hf", 0.9006, 0.7321, 0.8699], ["Hf", 0.1704, 0.1702, 0.6588], ["O", 0.4805, 0.0006, 0.9609], ["O", 0.6513, 0.3258, 0.6368], ["O", 0.3834, 0.7718, 0.8991], ["O", 0.5139, 0.672, 0.8117], ["Hf", 0.8378, 0.9926, 0.9353], ["Hf", 0.3283, 0.6391, 0.8137], ["O", 0.9097, 0.3578, 0.8474], ["O", 0.8025, 0.1097, 0.7278], ["Hf", 0.5017, 0.4151, 0.7084], ["O", 0.8896, 0.6328, 0.907], ["O", 0.2217, 0.9285, 0.7479], ["In", 0.9298, 0.0324, 0.7121], ["O", 0.334, 0.1604, 0.6351], ["Hf", 0.0324, 0.3409, 0.938], ["O", 0.453, 0.7703, 0.6865], ["Hf", 0.4864, 0.1624, 0.6623], ["O", 0.9778, 0.4698, 0.9589], ["Hf", 0.7737, 0.4254, 0.8326], ["O", 0.0936, 0.9976, 0.69], ["O", 0.0011, 0.1774, 0.9105], ["In", 0.3144, 0.1356, 0.8184], ["Hf", 0.5826, 0.0953, 0.8215], ["O", 0.4073, 0.7714, 0.7411], ["Hf", 0.0135, 0.8051, 0.9362], ["O", 0.7082, 0.2805, 0.7998], ["Hf", 0.7229, 0.2331, 0.7175], ["O", 0.5954, 0.2651, 0.8496], ["O", 0.6727, 0.3228, 0.9619], ["Hf", 0.7922, 0.4833, 0.6645], ["O", 0.1388, 0.95, 0.8031], ["O", 0.4294, 0.2476, 0.7371], ["O", 0.9865, 0.9558, 0.9583], ["O", 0.5192, 0.5267, 0.635], ["Hf", 0.8226, 0.632, 0.73], ["O", 0.3668, 0.6749, 0.6364], ["O", 0.4977, 0.5037, 0.9605], ["O", 0.4197, 0.5278, 0.692], ["In", 0.0753, 0.3406, 0.83], ["Hf", 0.3972, 0.9232, 0.7666], ["O", 0.3309, 0.2289, 0.9081], ["Hf", 0.3354, 0.8316, 0.939], ["O", 0.5, 0.0081, 0.6358], ["O", 0.2126, 0.4429, 0.9161], ["O", 0.3242, 0.6786, 0.9607], ["O", 0.8764, 0.1608, 0.96], ["O", 0.1595, 0.5356, 0.6884], ["Hf", 0.5607, 0.6694, 0.6626], ["O", 0.0378, 0.1825, 0.7993], ["O", 0.7347, 0.0143, 0.9022], ["In", 0.5899, 0.9232, 0.7163], ["O", 0.6137, 0.3243, 0.6905], ["Hf", 0.1392, 0.7843, 0.8225], ["O", 0.1668, 0.8172, 0.638], ["O", 0.1767, 0.8405, 0.9627], ["O", 0.8633, 0.3599, 0.6869], ["O", 0.2566, 0.7244, 0.846], ["In", 0.3353, 0.8203, 0.6586], ["Hf", 0.345, 0.3766, 0.9371], ["In", 0.6996, 0.6822, 0.8123], ["O", 0.9651, 0.4826, 0.638], ["O", 0.8491, 0.8697, 0.7903], ["O", 0.8625, 0.6424, 0.9597], ["O", 0.3415, 0.9922, 0.6862], ["Hf", 0.2032, 0.2967, 0.7709], ["O", 0.1127, 0.1032, 0.7449], ["Hf", 0.3053, 0.8834, 0.8778], ["O", 0.343, 0.2377, 0.6855], ["In", 0.1367, 0.1183, 0.886], ["O", 0.4651, 0.4964, 0.8965], ["O", 0.2482, 0.752, 0.7912], ["In", 0.3419, 0.581, 0.8858], ["In", 0.489, 0.1747, 0.9378], ["O", 0.6155, 0.5221, 0.743], ["O", 0.6216, 0.0948, 0.6834], ["O", 0.8451, 0.6565, 0.6374], ["Hf", 0.3131, 0.5945, 0.715], ["O", 0.7425, 0.3846, 0.7438], ["O", 0.5329, 0.9355, 0.7958], ["Hf", 0.0171, 0.8967, 0.7664], ["O", 0.168, 0.8009, 0.9117], ["O", 0.6688, 0.8354, 0.6344], ["Hf", 0.8101, 0.457, 0.933], ["O", 0.8137, 0.82, 0.8466], ["O", 0.9448, 0.6398, 0.8331], ["Hf", 0.2707, 0.0713, 0.7179], ["O", 0.7328, 0.8966, 0.6887], ["O", 0.7374, 0.0752, 0.8414], ["O", 0.365, 0.3046, 0.7892], ["O", 0.2669, 0.4939, 0.8467], ["O", 0.2715, 0.4278, 0.7384], ["O", 0.5397, 0.0642, 0.7375], ["O", 0.4217, 0.0235, 0.9063], ["Hf", 0.8522, 0.1806, 0.8803], ["O", 0.162, 0.3272, 0.6368], ["O", 0.879, 0.3379, 0.9098], ["O", 0.0377, 0.2082, 0.6839]]}, "structure_after_r2scan": {"lattice_angstrom": [[9.567, 5.524, 0.0], [-9.567, 5.524, 0.0], [0.0, 0.0, 46.979]], "sites_fractional": [["Ga", 0.9953, 0.5021, 0.5988], ["Ga", 0.1648, 0.8318, 0.5981], ["Ga", 0.9996, 0.9998, 0.5971], ["Ga", 0.1669, 0.3377, 0.597], ["Ga", 0.337, 0.6666, 0.5983], ["Ga", 0.3319, 0.1668, 0.5961], ["Ga", 0.5004, 0.5015, 0.5967], ["Ga", 0.6663, 0.8345, 0.5954], ["Ga", 0.4983, 0.0008, 0.5961], ["Ga", 0.6639, 0.3328, 0.5975], ["Ga", 0.8309, 0.6658, 0.5979], ["Ga", 0.8387, 0.174, 0.5972], ["N", 0.1668, 0.6658, 0.5851], ["N", 0.3301, 0.9985, 0.5835], ["N", 0.1652, 0.1688, 0.5837], ["N", 0.3335, 0.5007, 0.5834], ["N", 0.4994, 0.8354, 0.583], ["N", 0.4989, 0.3337, 0.5834], ["N", 0.6684, 0.6687, 0.583], ["N", 0.8353, 0.0039, 0.5839], ["N", 0.6674, 0.168, 0.584], ["N", 0.8298, 0.4996, 0.5839], ["N", 0.999, 0.8321, 0.5842], ["N", 0.002, 0.3398, 0.5836], ["Ga", 0.1667, 0.6662, 0.5429], ["Ga", 0.3325, 0.9993, 0.5419], ["Ga", 0.1664, 0.1672, 0.542], ["Ga", 0.3333, 0.5003, 0.5421], ["Ga", 0.4994, 0.8333, 0.5418], ["Ga", 0.5002, 0.3337, 0.542], ["Ga", 0.6674, 0.6668, 0.5418], ["Ga", 0.8339, 0.0009, 0.5421], ["Ga", 0.667, 0.1671, 0.5422], ["Ga", 0.833, 0.5, 0.5423], ["Ga", 0.9998, 0.8328, 0.5423], ["Ga", 0.0005, 0.3347, 0.5421], ["N", 0.0, 0.5, 0.5283], ["N", 0.1667, 0.8333, 0.5283], ["N", 0.0, 0.0, 0.5283], ["N", 0.1667, 0.3333, 0.5283], ["N", 0.3333, 0.6667, 0.5283], ["N", 0.3333, 0.1667, 0.5283], ["N", 0.5, 0.5, 0.5283], ["N", 0.6667, 0.8333, 0.5283], ["N", 0.5, 0.0, 0.5283], ["N", 0.6667, 0.3333, 0.5283], ["N", 0.8333, 0.6667, 0.5283], ["N", 0.8333, 0.1667, 0.5283], ["Ga", 0.0, 0.5, 0.4867], ["Ga", 0.1667, 0.8333, 0.4867], ["Ga", 0.0, 0.0, 0.4867], ["Ga", 0.1667, 0.3333, 0.4867], ["Ga", 0.3333, 0.6667, 0.4867], ["Ga", 0.3333, 0.1667, 0.4867], ["Ga", 0.5, 0.5, 0.4867], ["Ga", 0.6667, 0.8333, 0.4867], ["Ga", 0.5, 0.0, 0.4867], ["Ga", 0.6667, 0.3333, 0.4867], ["Ga", 0.8333, 0.6667, 0.4867], ["Ga", 0.8333, 0.1667, 0.4867], ["N", 0.1667, 0.6667, 0.473], ["N", 0.3333, 1.0, 0.473], ["N", 0.1667, 0.1667, 0.473], ["N", 0.3333, 0.5, 0.473], ["N", 0.5, 0.8333, 0.473], ["N", 0.5, 0.3333, 0.473], ["N", 0.6667, 0.6667, 0.473], ["N", 0.8333, 1.0, 0.473], ["N", 0.6667, 0.1667, 0.473], ["N", 0.8333, 0.5, 0.473], ["N", 0.0, 0.8333, 0.473], ["N", 1.0, 0.3333, 0.473], ["Ga", 0.1667, 0.6667, 0.4314], ["Ga", 0.3333, 1.0, 0.4314], ["Ga", 0.1667, 0.1667, 0.4314], ["Ga", 0.3333, 0.5, 0.4314], ["Ga", 0.5, 0.8333, 0.4314], ["Ga", 0.5, 0.3333, 0.4314], ["Ga", 0.6667, 0.6667, 0.4314], ["Ga", 0.8333, 1.0, 0.4314], ["Ga", 0.6667, 0.1667, 0.4314], ["Ga", 0.8333, 0.5, 0.4314], ["Ga", 0.0, 0.8333, 0.4314], ["Ga", 1.0, 0.3333, 0.4314], ["N", 0.0, 0.5, 0.4178], ["N", 0.1667, 0.8333, 0.4178], ["N", 0.0, 0.0, 0.4178], ["N", 0.1667, 0.3333, 0.4178], ["N", 0.3333, 0.6667, 0.4178], ["N", 0.3333, 0.1667, 0.4178], ["N", 0.5, 0.5, 0.4178], ["N", 0.6667, 0.8333, 0.4178], ["N", 0.5, 0.0, 0.4178], ["N", 0.6667, 0.3333, 0.4178], ["N", 0.8333, 0.6667, 0.4178], ["N", 0.8333, 0.1667, 0.4178], ["Ga", 0.0, 0.5, 0.3761], ["Ga", 0.1667, 0.8333, 0.3761], ["Ga", 0.0, 0.0, 0.3761], ["Ga", 0.1667, 0.3333, 0.3761], ["Ga", 0.3333, 0.6667, 0.3761], ["Ga", 0.3333, 0.1667, 0.3761], ["Ga", 0.5, 0.5, 0.3761], ["Ga", 0.6667, 0.8333, 0.3761], ["Ga", 0.5, 0.0, 0.3761], ["Ga", 0.6667, 0.3333, 0.3761], ["Ga", 0.8333, 0.6667, 0.3761], ["Ga", 0.8333, 0.1667, 0.3761], ["N", 0.1667, 0.6667, 0.3625], ["N", 0.3333, 1.0, 0.3625], ["N", 0.1667, 0.1667, 0.3625], ["N", 0.3333, 0.5, 0.3625], ["N", 0.5, 0.8333, 0.3625], ["N", 0.5, 0.3333, 0.3625], ["N", 0.6667, 0.6667, 0.3625], ["N", 0.8333, 1.0, 0.3625], ["N", 0.6667, 0.1667, 0.3625], ["N", 0.8333, 0.5, 0.3625], ["N", 0.0, 0.8333, 0.3625], ["N", 1.0, 0.3333, 0.3625], ["H", 0.3333, 1.0, 0.3408], ["H", 0.1667, 0.1667, 0.3408], ["H", 0.3333, 0.5, 0.3408], ["H", 0.5, 0.8333, 0.3408], ["H", 0.6667, 0.6667, 0.3408], ["H", 0.6667, 0.1667, 0.3408], ["H", 0.8333, 0.5, 0.3408], ["H", 0.0, 0.8333, 0.3408], ["H", 1.0, 0.3333, 0.3408], ["Ga", 0.9981, 0.499, 0.9994], ["Ga", 0.1684, 0.8346, 0.002], ["Ga", 0.9987, 0.9943, 0.9986], ["Ga", 0.1684, 0.3315, 0.0026], ["Ga", 0.3328, 0.6653, 0.9993], ["Ga", 0.3347, 0.1711, 0.0001], ["Ga", 0.5024, 0.5009, 0.9994], ["Ga", 0.6673, 0.8333, 0.9979], ["Ga", 0.4994, 0.9986, 0.0], ["Ga", 0.6664, 0.3306, 0.0012], ["Ga", 0.8343, 0.6621, 0.9995], ["Ga", 0.8369, 0.1639, 0.9995], ["N", 0.1645, 0.6641, 0.0135], ["N", 0.3351, 0.0037, 0.014], ["N", 0.1635, 0.1611, 0.0136], ["N", 0.3352, 0.5009, 0.0139], ["N", 0.5009, 0.8323, 0.013], ["N", 0.5027, 0.3352, 0.0143], ["N", 0.6701, 0.6681, 0.0124], ["N", 0.8353, 0.9981, 0.0132], ["N", 0.6694, 0.1633, 0.013], ["N", 0.8332, 0.4971, 0.014], ["N", 0.9986, 0.8302, 0.0137], ["N", 0.0002, 0.3336, 0.0135], ["Ga", 0.1663, 0.6658, 0.0551], ["Ga", 0.334, 0.0011, 0.0553], ["Ga", 0.1658, 0.1649, 0.0552], ["Ga", 0.3343, 0.501, 0.0552], ["Ga", 0.5005, 0.8332, 0.0546], ["Ga", 0.5003, 0.334, 0.0553], ["Ga", 0.6673, 0.6673, 0.0544], ["Ga", 0.8336, 0.9995, 0.0547], ["Ga", 0.6672, 0.1659, 0.0549], ["Ga", 0.8336, 0.5, 0.0553], ["Ga", 0.9993, 0.8331, 0.0551], ["Ga", 0.9995, 0.3335, 0.0551], ["N", 0.0, 0.5, 0.0689], ["N", 0.1667, 0.8333, 0.0689], ["N", 0.0, 0.0, 0.0689], ["N", 0.1667, 0.3333, 0.0689], ["N", 0.3333, 0.6667, 0.0689], ["N", 0.3333, 0.1667, 0.0689], ["N", 0.5, 0.5, 0.0689], ["N", 0.6667, 0.8333, 0.0689], ["N", 0.5, 0.0, 0.0689], ["N", 0.6667, 0.3333, 0.0689], ["N", 0.8333, 0.6667, 0.0689], ["N", 0.8333, 0.1667, 0.0689], ["Ga", 0.0, 0.5, 0.1106], ["Ga", 0.1667, 0.8333, 0.1106], ["Ga", 0.0, 0.0, 0.1106], ["Ga", 0.1667, 0.3333, 0.1106], ["Ga", 0.3333, 0.6667, 0.1106], ["Ga", 0.3333, 0.1667, 0.1106], ["Ga", 0.5, 0.5, 0.1106], ["Ga", 0.6667, 0.8333, 0.1106], ["Ga", 0.5, 0.0, 0.1106], ["Ga", 0.6667, 0.3333, 0.1106], ["Ga", 0.8333, 0.6667, 0.1106], ["Ga", 0.8333, 0.1667, 0.1106], ["N", 0.1667, 0.6667, 0.1242], ["N", 0.3333, 1.0, 0.1242], ["N", 0.1667, 0.1667, 0.1242], ["N", 0.3333, 0.5, 0.1242], ["N", 0.5, 0.8333, 0.1242], ["N", 0.5, 0.3333, 0.1242], ["N", 0.6667, 0.6667, 0.1242], ["N", 0.8333, 1.0, 0.1242], ["N", 0.6667, 0.1667, 0.1242], ["N", 0.8333, 0.5, 0.1242], ["N", 0.0, 0.8333, 0.1242], ["N", 1.0, 0.3333, 0.1242], ["Ga", 0.1667, 0.6667, 0.1659], ["Ga", 0.3333, 1.0, 0.1659], ["Ga", 0.1667, 0.1667, 0.1659], ["Ga", 0.3333, 0.5, 0.1659], ["Ga", 0.5, 0.8333, 0.1659], ["Ga", 0.5, 0.3333, 0.1659], ["Ga", 0.6667, 0.6667, 0.1659], ["Ga", 0.8333, 1.0, 0.1659], ["Ga", 0.6667, 0.1667, 0.1659], ["Ga", 0.8333, 0.5, 0.1659], ["Ga", 0.0, 0.8333, 0.1659], ["Ga", 1.0, 0.3333, 0.1659], ["N", 0.0, 0.5, 0.1795], ["N", 0.1667, 0.8333, 0.1795], ["N", 0.0, 0.0, 0.1795], ["N", 0.1667, 0.3333, 0.1795], ["N", 0.3333, 0.6667, 0.1795], ["N", 0.3333, 0.1667, 0.1795], ["N", 0.5, 0.5, 0.1795], ["N", 0.6667, 0.8333, 0.1795], ["N", 0.5, 0.0, 0.1795], ["N", 0.6667, 0.3333, 0.1795], ["N", 0.8333, 0.6667, 0.1795], ["N", 0.8333, 0.1667, 0.1795], ["Ga", 0.0, 0.5, 0.2211], ["Ga", 0.1667, 0.8333, 0.2211], ["Ga", 0.0, 0.0, 0.2211], ["Ga", 0.1667, 0.3333, 0.2211], ["Ga", 0.3333, 0.6667, 0.2211], ["Ga", 0.3333, 0.1667, 0.2211], ["Ga", 0.5, 0.5, 0.2211], ["Ga", 0.6667, 0.8333, 0.2211], ["Ga", 0.5, 0.0, 0.2211], ["Ga", 0.6667, 0.3333, 0.2211], ["Ga", 0.8333, 0.6667, 0.2211], ["Ga", 0.8333, 0.1667, 0.2211], ["N", 0.1667, 0.6667, 0.2348], ["N", 0.3333, 1.0, 0.2348], ["N", 0.1667, 0.1667, 0.2348], ["N", 0.3333, 0.5, 0.2348], ["N", 0.5, 0.8333, 0.2348], ["N", 0.5, 0.3333, 0.2348], ["N", 0.6667, 0.6667, 0.2348], ["N", 0.8333, 1.0, 0.2348], ["N", 0.6667, 0.1667, 0.2348], ["N", 0.8333, 0.5, 0.2348], ["N", 0.0, 0.8333, 0.2348], ["N", 1.0, 0.3333, 0.2348], ["H", 0.3333, 1.0, 0.2565], ["H", 0.1667, 0.1667, 0.2565], ["H", 0.3333, 0.5, 0.2565], ["H", 0.5, 0.8333, 0.2565], ["H", 0.6667, 0.6667, 0.2565], ["H", 0.6667, 0.1667, 0.2565], ["H", 0.8333, 0.5, 0.2565], ["H", 0.0, 0.8333, 0.2565], ["H", 1.0, 0.3333, 0.2565], ["O", 0.6582, 0.578, 0.6861], ["In", 0.699, 0.0205, 0.6556], ["O", 0.6926, 0.5308, 0.8603], ["O", 0.9953, 0.1599, 0.8567], ["O", 0.4382, 0.1177, 0.7889], ["O", 0.8686, 0.841, 0.7309], ["O", 0.1, 0.864, 0.8607], ["O", 0.9339, 0.6995, 0.7639], ["O", 0.0198, 0.9995, 0.6365], ["O", 0.6129, 0.3491, 0.9105], ["O", 0.1982, 0.4709, 0.7916], ["O", 0.6874, 0.8621, 0.9595], ["O", 0.668, 0.4932, 0.8013], ["Hf", 0.5016, 0.3592, 0.878], ["O", 0.3464, 0.2106, 0.9617], ["In", 0.8674, 0.0166, 0.8233], ["O", 0.369, 0.007, 0.8417], ["In", 0.9995, 0.8217, 0.6621], ["Hf", 0.5695, 0.3331, 0.7726], ["O", 0.9188, 0.6503, 0.6933], ["O", 0.172, 0.3309, 0.9633], ["O", 0.9567, 0.9088, 0.9027], ["O", 0.3022, 0.2342, 0.8556], ["O", 0.8556, 0.1916, 0.6365], ["Hf", 0.0148, 0.3729, 0.6645], ["Hf", 0.8855, 0.7325, 0.8701], ["Hf", 0.1615, 0.1733, 0.6586], ["O", 0.4743, 0.9995, 0.961], ["O", 0.6452, 0.3273, 0.6372], ["O", 0.3696, 0.7688, 0.8984], ["O", 0.5069, 0.6712, 0.8122], ["Hf", 0.8326, 0.9944, 0.9349], ["Hf", 0.3284, 0.6577, 0.8123], ["O", 0.9029, 0.3632, 0.8467], ["O", 0.7978, 0.1199, 0.7283], ["Hf", 0.485, 0.42, 0.7097], ["O", 0.8754, 0.6341, 0.9073], ["O", 0.2094, 0.9322, 0.748], ["In", 0.9188, 0.0369, 0.7118], ["O", 0.3276, 0.1646, 0.6355], ["Hf", 0.0286, 0.3442, 0.9376], ["O", 0.4394, 0.7742, 0.6876], ["Hf", 0.479, 0.1679, 0.6629], ["O", 0.9728, 0.4707, 0.9591], ["Hf", 0.7617, 0.4242, 0.8325], ["O", 0.0823, 0.9997, 0.69], ["O", 0.9946, 0.1805, 0.9102], ["In", 0.2994, 0.1356, 0.819], ["Hf", 0.5649, 0.0921, 0.8225], ["O", 0.3985, 0.7721, 0.7426], ["Hf", 0.0048, 0.8062, 0.9363], ["O", 0.6916, 0.2762, 0.8], ["Hf", 0.7132, 0.2372, 0.718], ["O", 0.5893, 0.2625, 0.8508], ["O", 0.6684, 0.3234, 0.962], ["Hf", 0.7784, 0.4865, 0.6654], ["O", 0.1225, 0.9521, 0.8036], ["O", 0.4199, 0.2481, 0.7375], ["O", 0.9819, 0.9585, 0.9586], ["O", 0.5132, 0.5265, 0.6348], ["Hf", 0.8096, 0.6369, 0.7302], ["O", 0.3661, 0.6797, 0.637], ["O", 0.4951, 0.5054, 0.9608], ["O", 0.4092, 0.5341, 0.6909], ["In", 0.0729, 0.3512, 0.8292], ["Hf", 0.378, 0.9211, 0.767], ["O", 0.323, 0.2287, 0.9083], ["Hf", 0.3266, 0.8319, 0.9387], ["O", 0.4945, 0.0099, 0.6363], ["O", 0.2085, 0.4442, 0.9158], ["O", 0.3202, 0.6824, 0.961], ["O", 0.8745, 0.1631, 0.96], ["O", 0.1458, 0.5302, 0.6904], ["Hf", 0.5459, 0.6702, 0.6613], ["O", 0.0354, 0.1912, 0.7992], ["O", 0.728, 0.0229, 0.9027], ["In", 0.5796, 0.9266, 0.7173], ["O", 0.6, 0.3279, 0.6913], ["Hf", 0.1192, 0.7818, 0.8218], ["O", 0.1605, 0.8203, 0.6382], ["O", 0.1701, 0.8426, 0.9626], ["O", 0.8517, 0.3635, 0.687], ["O", 0.245, 0.732, 0.8444], ["In", 0.3278, 0.8249, 0.6589], ["Hf", 0.3419, 0.3792, 0.9374], ["In", 0.6938, 0.6863, 0.8115], ["O", 0.9635, 0.4866, 0.638], ["O", 0.8388, 0.8776, 0.79], ["O", 0.8592, 0.6434, 0.9603], ["O", 0.3335, 0.9978, 0.6868], ["Hf", 0.202, 0.3058, 0.7708], ["O", 0.1046, 0.1088, 0.7448], ["Hf", 0.2884, 0.8792, 0.8778], ["O", 0.3297, 0.2422, 0.6863], ["In", 0.129, 0.1244, 0.886], ["O", 0.4617, 0.4986, 0.8975], ["O", 0.2209, 0.7479, 0.7896], ["In", 0.3384, 0.581, 0.8853], ["In", 0.483, 0.1734, 0.9377], ["O", 0.6046, 0.5266, 0.7437], ["O", 0.6108, 0.0989, 0.6842], ["O", 0.8367, 0.6578, 0.6377], ["Hf", 0.3052, 0.5971, 0.7154], ["O", 0.7319, 0.388, 0.7443], ["O", 0.488, 0.9096, 0.8004], ["Hf", 0.0055, 0.9028, 0.7662], ["O", 0.1538, 0.7955, 0.9117], ["O", 0.6642, 0.8392, 0.6346], ["Hf", 0.8035, 0.4583, 0.933], ["O", 0.8031, 0.8235, 0.8464], ["O", 0.9267, 0.6384, 0.833], ["Hf", 0.259, 0.0764, 0.7181], ["O", 0.7199, 0.9024, 0.6895], ["O", 0.7251, 0.0767, 0.8413], ["O", 0.358, 0.3062, 0.7898], ["O", 0.2611, 0.5078, 0.8456], ["O", 0.2884, 0.4321, 0.7373], ["O", 0.5326, 0.065, 0.7396], ["O", 0.4063, 0.0172, 0.9071], ["Hf", 0.8445, 0.1853, 0.88], ["O", 0.1544, 0.3305, 0.637], ["O", 0.8742, 0.3423, 0.9096], ["O", 0.0288, 0.2106, 0.6839]]}, "definitions": "The barrier for holes is the channel's valence edge less the insulator's, and that for electrons is the insulator's conduction edge less the channel's. By our own rule, the glass's valence edge passes over one filled level for every 20 anions, which in oxides usually puts it 0.2 to 0.7 eV under the highest, and with nitrogen can put it further. Its conduction edge passes over up to as many empty levels that are spread over fewer than ten atoms.", "run_times": ["r²SCAN and HSE06 on the channel's crystal (4 atoms): 11 s on 16 vCPUs (Intel Xeon).", "melt, quench and vibrations of the glass with PET-MAD, 6 runs (114 atoms): 968 to 2,428 s each on 4 vCPUs (AMD EPYC, Intel Xeon).", "r²SCAN relaxation of the glass in the DFT code, 6 runs (114 atoms): 215 to 693 s each on 16 vCPUs (AMD EPYC, Intel Xeon).", "levels of the glass in the DFT code, once with HSE06 and twice with dielectric-dependent PBE0, 6 runs (114 atoms): 600 to 2,078 s each on 16 vCPUs (AMD EPYC, Intel Xeon).", "melt and quench of the insulator on the channel with PET-MAD, 10 runs (291 atoms): 812 to 2,088 s each on 16 vCPUs (AMD EPYC, Intel Xeon).", "r²SCAN relaxation of the stack in the DFT code, 10 runs (381 atoms): 445 to 1,617 s each on 16 vCPUs (AMD EPYC, Intel Xeon)."]}